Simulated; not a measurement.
{"formula": "Ba3Sc2S6", "space_group": "I4/mmm", "property": "Seebeck coefficient against doping and temperature", "of": {"carriers": "electrons"}, "method": {"name": "Boltzmann equation at a constant relaxation time, on r²SCAN's bands with spin–orbit coupling and without rVV10", "program": "The DFT code and BoltzTraP2 26.3.1", "known_error": "In our only tests with gaps over 1 eV in r²SCAN, on three oxides and TiCoSb, whose gaps reach 2.2 eV, it fell short of all 14 measured coefficients, typically by a third. Our checks add no k-points between the lines that a note describes, so a value can occasionally be off by several times what they show, above all where many bands cross near an edge, as in a supercell."}, "notes": ["Each mass is that of one parabolic band with as many electrons and the same conductivity or Seebeck coefficient.", "While one sign of carrier conducts, the coefficient depends on how the relaxation time changes with energy, and not on its length. The second set of values has scattering in proportion to the density of states, which in doped crystals missed measurements by more, nearly always falling short, and sometimes had the wrong sign.", "Doping only moves the Fermi level in the static crystal's bands, which is crude at 10²¹ per cm³. Phonon drag and polarons are left out, and whether the crystal can be so doped or so heated isn't calculated.", "The remaining notes are on the crystal's structure and ground state.", "The gap in r²SCAN+rVV10 is typically 20 to 30% too narrow, by our tests."], "caution": "Some of these results are doubtful; see the notes after them.", "values": {"net_doping_per_cm3": [1e+18, 1e+19, 1e+20, 1e+21], "seebeck_coefficient_microvolt_per_K": {"300 K": [-522, -324, -129, -25], "600 K": [-582, -384, -187, -52], "900 K": [-619, -422, -225, -77]}, "seebeck_coefficient_with_scattering_by_density_of_states_microvolt_per_K": {"300 K": [-521, -322, -127, 0], "600 K": [-579, -380, -182, -16], "900 K": [-609, -412, -213, -34]}, "seebeck_coefficient_by_axis_microvolt_per_K": {"a": {"300 K": [-522, -324, -129, -25], "600 K": [-582, -384, -187, -52], "900 K": [-619, -422, -224, -77]}, "c": {"300 K": [-593, -393, -183, -15], "600 K": [-639, -440, -234, -31], "900 K": [-662, -463, -260, -54]}}, "conductivity_over_relaxation_time_1e18_per_ohm_m_s": {"300 K": [0.028, 0.28, 2.8, 25], "600 K": [0.027, 0.27, 2.7, 25], "900 K": [0.027, 0.27, 2.7, 26]}, "conductivity_over_relaxation_time_by_axis_1e18_per_ohm_m_s": {"a": {"300 K": [0.042, 0.42, 4.1, 37], "600 K": [0.041, 0.41, 4.0, 38], "900 K": [0.04, 0.4, 4.0, 38]}, "c": {"300 K": [0.00014, 0.0015, 0.02, 0.43], "600 K": [0.00024, 0.0024, 0.027, 0.41], "900 K": [0.00029, 0.003, 0.032, 0.38]}}, "undoped_seebeck_coefficient_microvolt_per_K": {"600 K": 229, "900 K": 133}, "undoped_seebeck_coefficient_with_scattering_by_density_of_states_microvolt_per_K": {"600 K": 406, "900 K": 178}, "undoped_seebeck_coefficient_by_axis_microvolt_per_K": {"a": {"600 K": 231, "900 K": 134}, "c": {"600 K": -1380, "900 K": -937}}, "undoped_conductivity_over_relaxation_time_1e18_per_ohm_m_s": {"600 K": 1.1e-05, "900 K": 0.0014}, "undoped_conductivity_over_relaxation_time_by_axis_1e18_per_ohm_m_s": {"a": {"600 K": 1.7e-05, "900 K": 0.0022}, "c": {"600 K": 4e-08, "900 K": 6.9e-06}}, "undoped_carriers_of_each_sign_per_cm3": {"600 K": 170000000000000.0, "900 K": 2.3e+16}, "fermi_level_above_the_conduction_band_bottom_eV": {"300 K": [-0.11, -0.04, 0.04, 0.4], "600 K": [-0.25, -0.13, 0.01, 0.39], "900 K": [-0.4, -0.22, -0.02, 0.38]}, "conductivity_mass_in_electron_masses": {"300 K": [1.0, 1.0, 1.0, 1.1], "600 K": [1.0, 1.0, 1.0, 1.1], "900 K": [1.1, 1.1, 1.1, 1.1]}, "seebeck_mass_in_electron_masses": {"300 K": [1.3, 1.2, 1.1, 0.83], "600 K": [1.0, 0.99, 0.92, 0.88], "900 K": [0.89, 0.89, 0.85, 0.89]}, "highest_power_factor_over_relaxation_time_1e10_W_per_m_K2_s": {"300 K": 4.9, "600 K": 9.5, "900 K": 15}, "doping_at_that_power_factor_per_cm3": {"300 K": 6e+19, "600 K": 1e+20, "900 K": 1e+21}, "seebeck_coefficient_at_that_power_factor_microvolt_per_K": {"300 K": -167, "600 K": -168, "900 K": -77}, "with_a_coefficient_of_at_least_100_microvolt_per_K": {"highest_power_factor_over_relaxation_time_1e10_W_per_m_K2_s": {"900 K": 15}, "doping_at_that_power_factor_per_cm3": {"900 K": 2e+20}, "seebeck_coefficient_at_that_power_factor_microvolt_per_K": {"900 K": -161}}, "gap_of_these_bands_eV": 1.37}, "structure": {"cell": {"a": 4.927, "c": 24.814}, "sites": [["Ba", "2a", 0, 0, 0], ["Ba", "4e", 0, 0, 0.1758], ["Sc", "4e", 0, 0, 0.3971], ["S", "4e", 0, 0, 0.301], ["S", "8g", 0, 0.5, 0.0826]], "relaxed_in": "r²SCAN+rVV10", "starting_structure": "a calculated one from the Alexandria database"}, "ground_state": {"method": "r²SCAN+rVV10", "program": "dft", "energy_above_hull_meV_per_atom": 55, "magnetic_order": "none"}, "notes_on_the_results": {"notes": ["The bands have a gap of 1.37 eV, against a gap of 1.37 eV without spin–orbit coupling.", "The sums count the calculated bands' states within 1.2 eV of the band edges, with BoltzTraP2's limit on the Fermi function's argument (fd._FD_XMAX) set to 60. For the second set, our script finds the mean squared velocity at each energy in bins of 0.005 meV, on up to eight randomly shifted k-meshes.", "BoltzTraP2 interpolated the bands from 249 k-points that symmetry leaves distinct, and misses further points near the edges by about 1 meV. The crystal's lattice planes lie up to 12.4 Å apart, so each k-point near a band edge was put on a line of 16 across the zone, at right angles to those planes. As a check, the sums were repeated with lines of half as many, and with a Fourier series that is smoother from one line to the next, each time with other random shifts. That changes the given tables of Seebeck coefficients and conductivities by 3% or less, with a coefficient's size taken as at least 86 μV/K and at most 500.", "The undoped values hang on the gap, and the coefficient above all on the assumption that electrons and holes have the same relaxation time. At 600 and 900 K they hold only for a perfect crystal, since a real one's defects can outnumber so few carriers. At 300 K so few carriers cross the gap that they aren't given.", "The values without an axis are for grains of all orientations side by side. It can conduct under 5% as well along c as it does at best, so the coefficient there is of little use, and a few carriers of the other sign can set it.", "The highest power factor is sought among the dopings of 10¹⁷ to 10²¹ per cm³ that give the coefficient the carriers' own sign, and leave the Fermi level within 0.5 eV of the gap. At 900 K it is still rising at one of those limits. At 900 K its coefficient is under 100 μV/K in size, so the carriers' own conduction of heat would leave a poor thermoelectric.", "The remaining notes are on the crystal's structure and ground state.", "The crystal lies 55 meV per atom above another structure of this formula, one from our own calculations in space group R-3c."]}, "run_times": {"this_property": ["r²SCAN single point, 2 runs (11 atoms): 6 s (49 k-points) and 10 s (128 k-points) on 4 vCPUs.", "r²SCAN single point with band energies, 3 runs (11 atoms, 49 k-points): from 8 s (bands at 10 k-points) to 13 s (bands at 49 k-points) on 4 vCPUs, summing to 30 s.", "r²SCAN+SOC single point with band energies, 3 runs (11 atoms, 49 k-points): from 10 s (bands at 21 k-points) to 19 s (bands at 51 k-points) on 16 vCPUs (AMD EPYC), summing to 42 s.", "r²SCAN+SOC single point with band energies (11 atoms, 49 k-points, bands at 177 k-points): 31 s on 16 vCPUs (AMD EPYC).", "BoltzTraP2, band interpolation and Boltzmann transport, 3 runs (11 atoms, 8 bands): from 9 s to 10 s (both of those: 249 irreducible k-points) on 4 vCPUs (AMD EPYC), summing to 28 s.", "Together these used 24 vCPU-minutes."]}}